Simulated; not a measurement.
{"formula": "PtAuZn2", "space_group": "I4/mmm", "property": "Mössbauer parameters", "of": {"nucleus": "197Au"}, "method": {"name": "r²SCAN", "program": "dft", "known_error": "Those of linear gold(I) were 11 to 38% too small, and those of square-planar gold(III) up to 1.9 mm/s off, most of all where the measured one is near zero."}, "notes": ["Spin–orbit coupling is left out, which can move the gradients at and beside Pt and Au. In our tests it moved some heavy elements' by next to nothing, and Bi's in Bi₂Se₃ by over half."], "caution": "The crystal's structure or ground state is in some doubt; see the notes after the results.", "structure": {"cell": {"a": 4.002, "c": 7.403}, "sites": [["Pt", "2a", 0, 0, 0], ["Au", "2b", 0, 0, 0.5], ["Zn", "4d", 0, 0.5, 0.25]], "relaxed_in": "r²SCAN", "starting_structure": "a calculated one from the Alexandria database"}, "values": {"sites": {"Au": {"isomer_shift_mm_per_s": null, "quadrupole_splitting_mm_per_s": 1.81, "Vzz_1e21_V_per_m2": 17.1, "asymmetry": 0, "Vzz_axis": "along c"}}}, "ground_state": {"method": "r²SCAN", "program": "dft", "energy_above_hull_meV_per_atom": 35, "magnetic_order": "none"}, "notes_on_the_results": {"notes": ["The parameters are for atoms at rest. Velocities are for the γ ray of 77.3 keV. The splitting has the sign of eQVzz, for the ground level's tabulated quadrupole moment Q of +547 mb (Stone, IAEA, INDC(NDS)-0833, 2021).", "At Au the isomer shift comes out as +1.49 mm/s.", "By Löwdin's projections in the DFT code, Au's d orbitals hold 9.73 electrons, and dxy + dx²−y² − (dxz + dyz)/2 − dz² is −0.04, with z along the axis of Vzz. These counts move charge from anions to cations, so they compare only between sites with like neighbours, and to about 0.03 electron. A positive imbalance makes Vzz more positive, but uneven p orbitals, which aren't counted, often outweigh it.", "The isomer shift is against a source in Pt, from the density at the nucleus by a straight line that is fitted to the measured shifts of 12 sites. It misses those by nearly a fifth of their range, so the shift isn't given as a value.", "The remaining notes are on the crystal's structure and ground state.", "Another structure of this formula, one from Alexandria in space group P4/mmm, lies 19 meV per atom below the crystal."]}, "run_times": {"this_property": ["r²SCAN single point with electric field gradients (4 atoms, 18,000 k-points): 79 s on 4 vCPUs (Intel Xeon).", "r²SCAN single point with electric field gradients on a coarser k-mesh as a check (4 atoms, 6,400 k-points): 31 s on 4 vCPUs (Intel Xeon).", "r²SCAN single point (4 atoms, 3,456 k-points): 36 s on 4 vCPUs (Intel Xeon).", "Together these used 9.7 vCPU-minutes."]}}